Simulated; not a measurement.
{"formula": "MgCo6As3P", "space_group": "P-6m2", "property": "relaxed structure and formation energy", "method": {"name": "r²SCAN", "program": "dft", "known_error": "On magnetic metals in our tests, it missed measured formation enthalpies by 0.08 eV per atom and volumes by 2% on average. Its competing phases and elements may have used any of our builds. Put on one zero, their energies agreed within 0.13 meV per atom in nine of ten, but about one magnetic run in fifty ended in another state."}, "notes": ["A learned potential took the relaxation's first steps, and DFT finished it. No distortion of lower symmetry was looked for, except any that an order of spins or orbitals brings, so the crystal may be unstable against one.", "The hull is built from a list of measured and predicted phases of these elements, in the same method. Most of those were relaxed by a learned potential and then loosely by DFT, which in a few left the potential's cell as it was.", "In our tests the cohesive energies of 22 transition metals missed by 0.4 eV per atom on average, and a compound carries its elements' errors in proportion.", "The states at the Fermi level are averaged over about 0.1 eV.", "A label such as Co1 counts that element's sites, in the structure's order.", "Our list of phases has no other structure of this formula, so none was compared.", "r²SCAN puts the magnetic metals Cr, Fe and Co too low in energy beside many of their compounds, so one that has been made can seem unstable, most of all where that element is among its competing phases. In our tests, the formation energies of CoSb, Co₂P, Zr₂Co, HfCo₂, FeGe, FeSi and Cr₃Si lay about 0.1 to 0.2 eV per atom above measured ones, but those of Pt's alloys with Cr or Fe (CrPt₃, FePt, FePt₃ and Fe₃Pt) lay about as far below.", "r²SCAN can give a metal moments that are too large, or that the real one lacks, and can choose the wrong order."], "caution": "Some of these results are doubtful; see the notes after them.", "structure": {"cell": {"a": 6.732, "c": 3.456}, "sites": [["Mg", "1a", 0, 0, 0], ["Co", "3j", 0.5303, 0.4697, 0], ["Co", "3k", 0.2066, 0.7934, 0.5], ["As", "3k", 0.8169, 0.1831, 0.5], ["P", "1c", "1/3", "2/3", 0]], "relaxed_in": "r²SCAN", "before_relaxation": {"source": "a calculated one from the Open Quantum Materials Database", "space_group": "P-6m2", "cell": {"a": 6.761, "c": 3.454}, "sites": [["Mg", "1a", 0, 0, 0], ["Co", "3j", 0.5305, 0.4695, 0], ["Co", "3k", 0.2053, 0.7947, 0.5], ["As", "3k", 0.8149, 0.1851, 0.5], ["P", "1c", "1/3", "2/3", 0]]}}, "values": {"formation_energy_eV_per_atom": -0.29, "energy_above_hull_meV_per_atom": 42, "cohesive_energy_eV_per_atom": 4.11, "band_gap_eV": 0.0, "states_at_fermi_level_per_eV_per_atom": 0.31, "unenhanced_sommerfeld_coefficient_mJ_per_K2_per_mol_of_atoms": 0.74, "density_g_per_cm3": 7.76, "volume_Å3_per_atom": 12.33, "magnetic_order": "antiferromagnetic", "kind_of_order_is_decided_in_this_method": true, "net_moment_μB_per_formula_unit": 0.0, "dimensions_of_bonding": 3, "is_polar": false, "nearest_neighbours_Å": {"Co–P": 2.27, "Co–As": 2.28, "Mg–As": 2.75}, "neighbours": {"Mg": "6 As at 2.75 Å [MgAs₆ trigonal prism]", "Co1": "1 P at 2.30 Å, 4 As at 2.41 Å and 6 Co (4 at 2.66 and 2 at 2.75 Å)", "Co2": "2 P at 2.27 Å, 2 As at 2.28 Å and 6 Co (2 at 2.56 and 4 at 2.66 Å) [CoP₂As₂ tetrahedron, angles 99 to 112°]", "As": "6 Co (2 at 2.28 and 4 at 2.41 Å) and 2 Mg at 2.75 Å", "P": "9 Co (6 at 2.27 and 3 at 2.30 Å)"}, "shortest_distances_of_other_pairs_Å": {"Mg–Co": 2.96, "Mg–Mg": 3.46}, "lowest_mixture_of_other_formulas": [{"formula": "CoAs2", "space_group": "P2_1/c", "share_of_atoms": 0.318, "formation_energy_eV_per_atom": -0.277, "structure_is_from": "the Materials Project"}, {"formula": "Co2P", "space_group": "Fm-3m", "share_of_atoms": 0.273, "formation_energy_eV_per_atom": -0.455, "structure_is_by_analogy": true}, {"formula": "Co", "share_of_atoms": 0.258}, {"formula": "Mg3As2", "space_group": "Ia-3", "share_of_atoms": 0.151, "formation_energy_eV_per_atom": -0.794, "structure_is_from": "the Materials Project"}], "energy_above_that_mixture_meV_per_atom": 42}, "notes_on_the_results": {"notes": ["Through its 6 As, Mg shares faces with 2 Mg, edges with 12 Co, and corners with 12 Co. Through its 4 As and 1 P, Co1 shares edges with 2 Mg and 8 Co, and corners with 4 Mg and 12 Co (Co–P/As–Co 120 to 133°). Through its 2 As and 2 P, Co2 shares edges with 2 Mg and 6 Co, and corners with 14 Co (Co–P/As–Co 99 to 142°).", "The formation energy is relative to hcp Mg, ferromagnetic fcc Co (lower in r²SCAN than its usual form), black As (not its usual form) and black P (measured enthalpies usually start from red P or else from white P, which lies higher).", "The Co₂P in the mixture lies 50 meV per atom below a measured form, which is in space group Pnma (COD 9009202).", "In its magnetic order, a distortion shifts atoms by up to 0.01 Å, which is averaged out in the structure that is given."]}, "run_times": {"relaxation_and_ground_state": ["The learned potential PET-OMat, first guess at the structure, which DFT may not use (11 atoms): 7 s on 4 vCPUs (Intel Xeon).", "r²SCAN single point, 10 runs (11 atoms): from 17 s (270 k-points, light settings) to 54 s (270 k-points, spin-polarised, light settings) on 4 vCPUs (AMD EPYC), summing to 6.2 min.", "r²SCAN single point, 8 runs (spin-polarised): from 16 s (22 atoms, 135 k-points, light settings) to 83 s (22 atoms, 180 k-points, light settings) on 16 vCPUs (AMD EPYC), summing to 4.8 min.", "r²SCAN relaxation, 2 runs (spin-polarised, 5 steps): 26 s (11 atoms, 396 k-points) and 42 s (22 atoms, 162 k-points) on 16 vCPUs (AMD EPYC).", "r²SCAN single point (11 atoms, 270 k-points, spin-polarised, light settings): 3.8 min on 4 vCPUs (AMD EPYC).", "r²SCAN single point (11 atoms, 270 k-points, spin-polarised, light settings): 3.1 min on 16 vCPUs (AMD EPYC).", "r²SCAN single point with band energies (22 atoms, 448 k-points, bands at 167 k-points, spin-polarised): 2.0 min on 16 vCPUs (AMD EPYC).", "Together these used 3.6 vCPU-hours."]}}